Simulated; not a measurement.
{"formula": "Y2Ga2Al", "space_group": "Immm", "property": "orbital make-up of the electronic states", "method": {"name": "r²SCAN, with Löwdin's projections of the states", "program": "our DFT code", "known_error": "In our tests on 61 crystals, our DFT code and VASP agreed within 0.05 eV on a centre and 1 point on a share nine times in ten, but another choice of orbitals often changes a share by 10 to 60% of itself, and typically moves a centre by 0.1 eV, or by 0.3 for an early metal's d and 0.7 for a metal's p."}, "notes": ["Our DFT code projects the states on free atoms' orbitals, made orthogonal by Löwdin's method, and our own script averages over energy, so counts and shares are approximate.", "A shell's centre is the mean energy of the middle 80% of its filled states, over all its element's atoms, and its marks are the means around their 10% and 90% points. Its count includes its share of the bonds, so a formally empty shell has one too.", "Energies are from the Fermi level, and states are counted down to −17 eV. A shell may have gaps between its marks, so its centre is a mean and needn't be a level. Weight in a distant band can pull a mark far out, and the centre too.", "Densities of states are of both spins, and are converged to about 5%, except beside narrow peaks and in dips. Those at the Fermi level are averaged over about 0.1 eV, so beside a steep edge they take in its tail.", "The rest of the states lies in shells that aren't named, such as most elements' outer s, or in no orbital, as between the atoms. Most metals' empty p shells aren't projected on, so their neighbours' counts and shares take in part of that weight.", "The d shell of Y is wide enough to take in part of the neighbours' states, so its weight in the filled states and at the Fermi level can be too high."], "caution": "The crystal's structure or ground state is in some doubt; see the notes after the results.", "structure": {"cell": {"a": 4.105, "b": 5.863, "c": 9.058}, "sites": [["Y", "4i", 0, 0, 0.29], ["Ga", "4g", 0, 0.2774, 0], ["Al", "2b", 0, 0.5, 0.5]], "relaxed_in": "r²SCAN", "starting_structure": "a calculated one from the Alexandria database"}, "values": {"filled_shells": {"Y 4d": {"electrons_per_atom": 2.0, "centre_eV": -1.69, "lower_mark_eV": -6.0, "upper_mark_eV": -0.2}, "Ga 4s": {"electrons_per_atom": 1.1, "centre_eV": -6.54, "lower_mark_eV": -8.7, "upper_mark_eV": -2.5}, "Ga 4p": {"electrons_per_atom": 2.4, "centre_eV": -2.41, "lower_mark_eV": -6.3, "upper_mark_eV": -0.5}, "Al 3p": {"electrons_per_atom": 2.2, "centre_eV": -2.87, "lower_mark_eV": -7.4, "upper_mark_eV": -0.7}}, "states_at_the_fermi_level_per_eV_per_atom": 0.61, "mean_states_per_eV_per_atom_in_ranges_from_the_fermi_level": {"−1.5 to 0 eV": 0.7, "−0.3 to 0 eV": 0.66, "0 to 0.3 eV": 0.61, "0 to 1.5 eV": 0.42}, "shares_at_the_fermi_level_percent": {"Y 4d": 59, "Ga 4p": 26, "Al 3p": 6, "Ga 4s": 2, "the rest": 6}, "states_at_the_fermi_level_per_eV_per_atom_of_its_element": {"Y 4d": 0.91, "Ga 4s": 0.033, "Ga 4p": 0.4, "Al 3p": 0.18}}, "ground_state": {"method": "r²SCAN", "program": "our DFT code", "energy_above_hull_meV_per_atom": 53, "magnetic_order": "ferromagnetic"}, "notes_on_the_results": {"notes": ["Within 1.5 eV of the Fermi level the density of states, per eV and atom and averaged over about 0.1 eV, is highest (0.76) at −0.70 eV. It stays above half of that from −2.38 to +0.83 eV, which reaches beyond those 1.5 eV. Within 1.5 eV of the Fermi level it is lowest (0.25) at +1.30 eV.", "The remaining notes are on the crystal's structure and ground state.", "Another structure of this formula, one from Alexandria in space group P4/mbm, lies 50 meV per atom below the crystal.", "DFT often gives a metal weak moments that the real one lacks, so this one's may not be real."]}, "run_times": {"this_property": ["Our DFT code, r²SCAN single point with density of states, 2 runs (5 atoms, 20×20×20 k-mesh for the density of states, spin-polarised): 64 s (16×16×16 k-mesh) and 92 s (11×11×11 k-mesh) on 16 vCPUs."]}}